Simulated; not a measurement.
{"formula": "ZrSn2Cl8", "space_group": "C2/m", "property": "electric field gradients and quadrupole couplings", "method": {"name": "r²SCAN+rVV10", "program": "dft", "known_error": "In our tests on 74 crystals, 83 quadrupole couplings of various elements lay typically 10% from the measured ones, and within 25% four times in five, though small ones can be far off."}, "notes": ["The gradients are for atoms at rest. Vzz is the tensor's principal value of largest size. A coupling is the size of eQVzz/h, for the isotope's tabulated quadrupole moment Q (Stone, IAEA, INDC(NDS)-0833, 2021). A site's number counts its element's sites in the structure's order.", "Spin–orbit coupling is left out, which can move the gradients at and beside Sn. In our tests it moved some heavy elements' by next to nothing, and Bi's in Bi₂Se₃ by over half.", "The remaining notes are on the crystal's structure and ground state.", "The gap of a halide in r²SCAN+rVV10 is typically 25 to 35% too narrow, by our tests."], "caution": "Some of these results are doubtful; see the notes after them.", "structure": {"cell": {"a": 11.725, "b": 8.885, "c": 6.185, "beta": 109.41}, "sites": [["Zr", "2a", 0, 0, 0], ["Sn", "4i", 0.3441, 0, 0.5725], ["Cl", "4i", 0.1208, 0, 0.7522], ["Cl", "4i", 0.4166, 0, 0.211], ["Cl", "8j", 0.1403, 0.1937, 0.243]], "relaxed_in": "r²SCAN+rVV10", "starting_structure": "a calculated one from the Alexandria database"}, "values": {"sites": {"Zr": {"Vzz_1e21_V_per_m2": -9.16, "asymmetry": 0.27, "isotope": "91Zr", "quadrupole_coupling_size_MHz": 39.0, "highest_NQR_line_MHz": 11.5}, "Sn": {"Vzz_1e21_V_per_m2": -9.6, "asymmetry": 0.96}, "Cl1": {"Vzz_1e21_V_per_m2": 6.22, "asymmetry": 0.18, "Vzz_axis": "towards a neighbouring Zr", "isotope": "35Cl", "quadrupole_coupling_size_MHz": 12.3, "highest_NQR_line_MHz": 6.18}, "Cl2": {"Vzz_1e21_V_per_m2": -8.64, "asymmetry": 0.57, "Vzz_axis": "along b", "isotope": "35Cl", "quadrupole_coupling_size_MHz": 17.1, "highest_NQR_line_MHz": 8.98}, "Cl3": {"Vzz_1e21_V_per_m2": -8.23, "asymmetry": 0.84, "Vzz_axis": "at 85° to its shortest bond (to Zr)", "isotope": "35Cl", "quadrupole_coupling_size_MHz": 16.2, "highest_NQR_line_MHz": 9.04}}}, "ground_state": {"method": "r²SCAN+rVV10", "program": "dft", "energy_above_hull_meV_per_atom": 34, "magnetic_order": "none"}, "notes_on_the_results": {"notes": ["By Löwdin's projections, Cl1's p orbital along the axis of Vzz holds 1.72 electrons, and the two across it 1.85 each on average; Cl2's p orbital along the axis of Vzz holds 1.93 electrons, and the two across it 1.74 each on average; Cl3's p orbital along the axis of Vzz holds 1.90 electrons, and the two across it 1.76 each on average. These counts move charge from anions to cations, so they compare only between sites with like neighbours, and to about 0.03 electron. In our tests an imbalance of under 0.2 electron followed the gradient poorly.", "Where the asymmetry is near 1, Vzz's sign and axis say little."]}, "run_times": {"this_property": ["r²SCAN+rVV10 single point with electric field gradients (11 atoms, 147 k-points): 10 s on 16 vCPUs (Intel Xeon).", "r²SCAN+rVV10 single point (11 atoms, 147 k-points): 11 s on 16 vCPUs (Intel Xeon).", "Together these used 5.6 vCPU-minutes."]}}